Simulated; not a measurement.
{"formula": "Ga2SbAs", "space_group": "P-4m2", "property": "barrier to an ion's migration", "of": {"ion": "As", "charge": -3, "mechanism": "vacancy", "path": "the easiest"}, "method": {"name": "r²SCAN+rVV10 in a supercell, on paths from nudged elastic bands in the learned potential PET-OMat", "program": "The DFT code, with UPET 0.3.1 and ASE 3.30 for the paths", "known_error": "Ions with a charge of over 2, whose supercells err more, weren't tested against measurements, but plain r²SCAN missed 15 measured barriers of other vacancies by 0.12 eV on average."}, "notes": ["Within one search, any second potential only recalculates the energies, with no atom moved, and its figures aren't given here.", "The values leave out spin–orbit coupling.", "The remaining notes are on the crystal's structure and ground state.", "The ground state's two gaps alone don't show whether spin–orbit coupling has inverted the bands.", "With spin–orbit coupling a gap in r²SCAN+rVV10 is usually too narrow, unless the bands are inverted, so it needn't be nearer the real one than the gap without."], "caution": "The crystal's structure or ground state is in some doubt; see the notes after the results.", "values": {"barrier_eV": null}, "structure": {"cell": {"a": 4.157, "c": 5.88}, "sites": [["Ga", "2g", 0, 0.5, 0.2672], ["Sb", "1a", 0, 0, 0], ["As", "1c", 0.5, 0.5, 0.5]], "relaxed_in": "r²SCAN+rVV10", "starting_structure": "an ordered model of a disordered alloy, made by putting other elements into a structure from the Materials Project or the Crystallography Open Database and relaxing it with the learned potential PET-OMat"}, "ground_state": {"method": "r²SCAN+rVV10", "program": "dft", "energy_above_hull_meV_per_atom": 35, "magnetic_order": "none"}, "notes_on_the_results": {"notes": ["No barrier is given, since with the charge of As as a simple ion, the vacancy's supercell has no gap left, so either that isn't its charge or the supercell is too small.", "The search ran in the learned potential PET-OMat, in a supercell of 64 atoms that repeats every 11.8 Å, with the crystal's lattice held. The vacancy is made by removing As³⁻, against a uniform background charge. A real vacancy may take a lower charge than that.", "Energies are counted from the vacancy's lowest form, and the potential's values, with the same correction for the cell's size, are in brackets. Those come from structures that the potential relaxed and DFT didn't. The hop calculated in r²SCAN+rVV10 is one of 4.16 Å along a, with its saddle at 2.13 eV (2.13).", "DFT's steps broke off before they had settled the saddle at 2.13 eV, so that energy is only the last step's, and is no result. The potential's own energies, on structures that it relaxed and DFT didn't, give 2.13 eV. Taken as they stand, DFT's give a path in the ab plane at 2.13 eV, which includes +0.08 eV for the cell's size, from structures that the potential relaxed and DFT didn't. That figure comes from a run that broke down, so it is no result.", "The remaining notes are on the crystal's structure and ground state.", "In r²SCAN+rVV10, a gap as narrow as this crystal's is often half the real one, or less."]}, "run_times": {"this_property": ["The learned potential PET-MAD, relaxations and nudged elastic bands for a vacancy's hops (63 atoms, at least 1 path, minima and saddles relaxed again with 255 atoms): 3.9 min on 16 vCPUs (Intel Xeon).", "The learned potential PET-OMat, relaxations and nudged elastic bands for a vacancy's hops (63 atoms, at least 2 paths, minima and saddles relaxed again with 255 atoms): 3.3 min on 16 vCPUs (Intel Xeon).", "The learned potential PET-OMat, finite-difference Hessian to precondition DFT's steps, 2 runs (63 atoms): 32 to 42 s each on 4 vCPUs.", "r²SCAN+rVV10 single point, 2 runs (63 atoms, 3 k-points, charged cell): 39 to 55 s each on 4 vCPUs (AMD EPYC).", "r²SCAN+rVV10 single point, 11 runs (63 atoms, 3 k-points, charged cell): 13 to 23 s each on 16 vCPUs, summing to 3.2 min.", "Together these used 3.0 vCPU-hours."]}}